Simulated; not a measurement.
{"formula": "Y3Al5O12", "space_group": "Ia-3d", "property": "point defect", "of": {"defect": "La on Y's site"}, "method": {"name": "DD-RSH-CAM supercell at one k-point, with the atoms relaxed from where r²SCAN left them after a search in PBEsol, and corrected for its size", "program": "VASP 6.6.1, with our DFT code for the band gap and the permittivities, and pydefect 0.10.1 for the correction", "known_error": "This sort of defect wasn't checked systematically, but donors' levels deeper than 0.1 eV were 0.4 eV from measured ones on average, and anion vacancies' 0.2 eV; those tests had no relaxation in the hybrid. This method failed a later check on impurities of many sorts, though it would have passed without the cases in Ge. It missed 6 of 24 measured levels, and we allowed at most a fifth. With each missed one put at a band edge, it was off by 19% of the gap on average, and a guess of mid-gap by 28%. That leaves out 82 more, which it hadn't settled or hadn't been run for. Of the 17 in hosts other than Ge it missed 3, and was off by 14%, against that guess's 25%."}, "notes": ["Where La has a partly filled d or f shell, its levels are less sure, since its starting structures and spins come from semilocal functionals, and a hybrid too can misplace such a shell.", "An electron that might trap itself beside it wasn't sought. This La has no valence electron left to give once the defect's charge is 0, so at +2 the further holes are on the host's atoms. Only the nearest neighbours are listed, so longer bonds may be left out.", "In our tests on nine oxides of Zn, Cd or main-group metals, DD-RSH-CAM's gap was always wider than the measured one, by 0.7 eV on average. So this gap may be too wide, and levels may lie nearer one edge or both than is given.", "The remaining notes are on the crystal's structure and ground state.", "The gap in r²SCAN is typically 20 to 30% too narrow, by our tests."], "caution": "Some of these results are doubtful; see the notes after them.", "structure": {"cell": {"a": 12.01}, "sites": [["Y", "24c", 0.125, 0, 0.25], ["Al", "16a", 0, 0, 0], ["Al", "24d", 0.375, 0, 0.25], ["O", "96h", 0.0307, 0.0504, 0.6489]], "relaxed_in": "r²SCAN", "starting_structure": "a measured one from the Crystallography Open Database"}, "values": {"host_band_gap_eV": 8.15, "stable_charges": null, "transition_levels": [{"charges": "+2/+1", "above_valence_band_eV": null, "below_conduction_band_eV": null}, {"charges": "+1/0", "above_valence_band_eV": null, "below_conduction_band_eV": null}, {"charges": "0/-1", "above_valence_band_eV": null, "below_conduction_band_eV": null}]}, "ground_state": {"method": "r²SCAN", "program": "our DFT code", "energy_above_hull_meV_per_atom": 0, "magnetic_order": "none"}, "notes_on_the_results": {"notes": ["Charges from +2 to −2 were calculated, in a supercell of 80 atoms whose images lie 10.4 Å apart. There, at one mean-value k-point, away from Γ, VASP relaxed 22 defect structures with PBEsol, and then, with r²SCAN, the best at each charge that the defect held. A relaxation stops, often at its first step in the second functional, once it is predicted to gain under 4 meV more in the first or 8 meV in the second, and that gain is counted. One that runs out of steps may have up to 50 meV left. The size correction (after Kumagai and Oba) uses a static permittivity of 11.1.", "VASP then relaxed the perfect cell and six of the defect's structures in DD-RSH-CAM, on the same lattice. The perfect cell's atoms moved by up to 0.02 Å, which gained 0.06 eV, and the defect's structures were given the same moves beforehand. The valence-band top is the perfect cell's highest level, moved by r²SCAN's step from its k-point to the true top. The gap of 8.15 eV is DD-RSH-CAM's by our DFT code on r²SCAN's structure, plus the 0.04 eV by which relaxing widened it at the cell's k-point. DD-RSH-CAM's share of exact exchange falls from 100% at short range to 29% at long range, which is the inverse of the crystal's electronic permittivity, and is half way between at 0.3 Å.", "The study in r²SCAN has these doubts. At a charge of −1, but for the move of the conduction-band bottom to HSE06's, electrons are bound hardly more deeply than in the perfect crystal, if at all, and may lie on the host. So that charge isn't counted. A hole traps itself beside it by 0.81 eV, and in the perfect crystal by 0.69 eV, so the defect hardly binds it, and the energy and levels at a charge of +1 aren't counted. Whether a charge more negative than 0 is stable isn't known, since that turns on an energy that this method can't give. The hybrid started only from its structures, so a level beside a charge of +1 and −1 isn't settled here either.", "With r²SCAN, VASP also ran the states that are stable or nearly so in a larger supercell, of 160 atoms whose images lie 12.0 Å apart, but at a charge of −1, a carrier that was held in the first cell didn't stay localised there. So they all keep the first cell's energies, of which that state's is less sure than usual.", "As the Fermi level rises through the gap, the defect's charge seems to go from +2 to +1, then 0, then −1. (+2/+1) isn't settled, and came out 1.30 eV above the valence-band top and 6.84 eV below the conduction-band bottom. (+1/0) isn't settled, and came out 1.55 eV above the valence-band top and 6.59 eV below the conduction-band bottom. (0/−1) isn't settled, and came out 7.51 eV above the valence-band top and 0.64 eV below the conduction-band bottom.", "Counting from the valence-band top, the study from r²SCAN's energies, in HSE06's gap of 6.3 eV, has (+1/0) at 0.81 eV; (0/−1) at 6.17 eV. That puts (+1/0) 5.45 eV and (0/−1) 0.08 eV below HSE06's conduction-band bottom. That study's energy at a charge of +1 isn't plain r²SCAN's, whose self-interaction tends to spread a carrier. The trapped hole's energy is taken from its orbital, as calculated in the same structure without that carrier. Not all of that study's levels are settled.", "At a charge of 0, it has 8 O at 2.39 to 2.52 Å, where Y had 8 O at 2.30 to 2.45 Å. At a charge of −1, with one unpaired electron and 91% of the atoms' spin on two Y and one La, it has 8 O at 2.41 to 2.59 Å, where Y had 8 O at 2.30 to 2.45 Å. At a charge of +1, with one unpaired electron and 80% of the atoms' spin on one O, it has 8 O at 2.32 to 2.53 Å, where Y had 8 O at 2.30 to 2.45 Å. At a charge of +2, it has 8 O at 2.37 to 2.52 Å, where Y had 8 O at 2.30 to 2.45 Å, and 2 O atoms have moved 0.8 Å off their sites, and two O have formed a bond of 1.46 Å.", "The defect's own relaxation in DD-RSH-CAM gained 0.14 eV at +2, 0.70 eV at +1, 0.00 eV at 0, 0.11 eV at −1 and 0.24 eV at −2. With self-interaction taken out, the study in r²SCAN traps a hole 0.81 eV from the valence-band top, at a charge of +1. Methods can differ by half an eV or more on such a carrier, even on one structure.", "The following capture's numbers are only for information, and aren't settled, since its level isn't. At a charge of +1 the defect can capture an electron from the conduction-band bottom, which frees 6.59 eV. Its luminescence isn't settled, since the run at a charge of 0 with the atoms held didn't finish.", "This defect has settled charges or levels only in r²SCAN, so no other functional confirms them.", "Across a series of dopants on Y's site in this crystal, r²SCAN, HSE06 and DD-RSH-CAM agree on the trend of the levels that all three give as values. Among 6 dopants, 28 pairs of those levels have the same charges and lie at least 5% of the gap apart in some functional, and all three put 28 of these pairs in the same order. That leaves out any level that one of them doesn't settle, on which they may agree less. On whether a dopant can turn positive, negative, both or neither anywhere in the gap, they agree for 5 of the 6 whose stable charges all three give."]}, "run_times": {"this_property": ["Our DFT code, r²SCAN DFPT permittivity and Born charges with their ground state (80 atoms, 3×3×3 k-mesh, further k-points of its own for the field's response): 52 s on 16 vCPUs (Intel Xeon).", "Our DFT code, RPA@r²SCAN dielectric matrix at one q-point with its ground state (80 atoms, 1 k-point, 3,614 empty bands, 100 eV screening cutoff): 3.1 min on 16 vCPUs (AMD EPYC).", "Our DFT code, DD-RSH-CAM single point (80 atoms, 2×2×2 k-mesh): 2.1 min on 16 vCPUs (AMD EPYC).", "Our DFT code, DD-RSH-CAM's screened stand-in single point with band energies (80 atoms, 2×2×2 k-mesh, bands at 1 k-point): 2.2 min on 32 vCPUs (AMD EPYC).", "Our DFT code, r²SCAN single point (80 atoms, 3×3×3 k-mesh): 9 s on 16 vCPUs (AMD EPYC).", "Our DFT code, HSE06 single point with band energies (80 atoms, 2×2×2 k-mesh, bands at 1 k-point): 2.5 min on 32 vCPUs (AMD EPYC).", "Our DFT code, r²SCAN single point with band energies (80 atoms, 3×3×3 k-mesh, bands at 4 k-points): 14 s on 16 vCPUs (AMD EPYC).", "Our DFT code, r²SCAN DFPT Γ-point phonons, permittivity and Born charges with their ground state (80 atoms, 3×3×3 k-mesh, further k-points of its own for the field's response): 4.8 min on 16 vCPUs (AMD EPYC).", "pydefect, finite-size charge corrections, 35 runs: 1 to 4 s each on 4 vCPUs (AMD EPYC), summing to 81 s.", "Its runs, timed or not, include those on the perfect crystal, and the semilocal search for the defect's structures."]}}